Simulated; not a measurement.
{"formula": "Li4UO5", "space_group": "I4/m", "property": "spin–orbit splittings at the band edges", "method": {"name": "r²SCAN with spin–orbit coupling", "program": "dft", "known_error": "In our tests on 11 semiconductors with no atom heavier than tellurium, r²SCAN's split-off energies were typically 5% under the measured ones (in Carrier and Wei, arXiv:cond-mat/0403409), while its gaps are usually too narrow, and its spin splittings have had only one test against measurement (Sakano et al., arXiv:1205.3005)."}, "notes": ["The bands, and so the gap, were made self-consistent with spin–orbit coupling, with no atom moved.", "The crystal has an inversion, which with time reversal keeps every level twofold, so no band's spins are split.", "Coordinates of k are in the reciprocal axes of the conventional cell.", "The remaining notes are on the crystal's structure and ground state.", "Where empty 5f levels set the gap, that in r²SCAN can be far narrower than a hybrid functional's, and we haven't tested it against measurement.", "With spin–orbit coupling a gap in r²SCAN is usually too narrow, so it needn't be nearer the real one than the gap without."], "caution": "The crystal's structure or ground state is in some doubt; see the notes after the results.", "structure": {"cell": {"a": 6.689, "c": 4.44}, "sites": [["Li", "8h", 0.1854, 0.4191, 0], ["U", "2a", 0, 0, 0], ["O", "2b", 0, 0, 0.5], ["O", "8h", 0.0868, 0.7112, 0]], "relaxed_in": "r²SCAN", "starting_structure": "a calculated one from the Materials Project"}, "values": {"r²SCAN_gap_without_the_coupling_eV": 2.36, "r²SCAN_gap_with_the_coupling_eV": 1.94, "valence_top_at": "zone-boundary point k = (1, 0, 0)", "conduction_bottom_at": "zone-boundary point k = (0.5, 0, 0.5)", "valence_spin_splitting_meV": 0, "valence_spin_splitting_coefficient_α_eV_Å": 0, "conduction_spin_splitting_meV": 0, "conduction_spin_splitting_coefficient_α_eV_Å": 0}, "ground_state": {"method": "r²SCAN", "program": "dft", "energy_above_hull_meV_per_atom": 0, "magnetic_order": "none"}, "notes_on_the_results": {"notes": ["Without the coupling, the valence edge at the zone-boundary point k = (0.5, 0.5, 0) has three levels within 743 meV. With it, the second pair of levels there lies 653 meV lower than the first, and the third 932 meV lower. The closest fit to one threefold level has a split-off energy of 372 meV. That doesn't count as a value, since levels so far apart may be unrelated, and fit by chance.", "Without the coupling, the conduction edge isn't a threefold level that lies clear of the other bands, so it gets no split-off energy.", "The remaining notes are on the crystal's structure and ground state.", "Learned potentials relaxed some other structures of this formula and put them higher, and DFT didn't calculate them, so one may still be lower."]}, "run_times": {"this_property": ["r²SCAN+SOC single point with band energies (10 atoms, 96 k-points, with a search for the band edges over many further k-points): 24 s on 16 vCPUs (AMD EPYC)."]}}